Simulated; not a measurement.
{"title": "Further dissociation, on bare wurtzite ZnO(10-10): first Si₂Cl₆ dissociates at its bond to SiCl₃; and in this step the fragment gives Cl to the face", "sort": "further dissociation", "process": "Steps of this sort occur in chemical vapour and atomic layer deposition. These molecules and this surface are one of many combinations that were calculated for comparison, and need not be a working process.", "equation": "SiCl₃* → SiCl₂* + Cl*", "notation": "A star marks what is bound to the surface. SiCl₃ is trichlorosilyl.", "surface": "bare wurtzite ZnO(10-10), carrying the product of Si₂Cl₆ → SiCl₃* + SiCl₃*. Its Si atom is bonded to one O of the face's own", "molecules": ["Si₂Cl₆, hexachlorodisilane (HCDS)"], "series": [{"series": "on several surfaces: first Si₂Cl₆ dissociates at its bond to SiCl₃; and in this step the fragment gives Cl to the face", "what_changes": "the surface", "here": "bare wurtzite ZnO(10-10)"}], "method": {"slab": "The slab was cut from the bulk crystal, with 4 bilayers, of which the lowest 2 are held. Its back is bare and relaxed. The cell has r²SCAN+rVV10's own lattice constants. For this record DFT relaxed all but the 64 held atoms of the slab's 136 (Zn₆₄Si₂O₆₄Cl₆), in a periodic cell of 12.90 by 10.39 Å at 90° (1.34 nm²) that is 27.5 Å high.", "dft": "Plane-wave PAW DFT in our DFT code, with a cutoff of 540 eV (around which the plane waves fade out), the Γ point alone, Gaussian smearing of 0.01 eV and a dipole correction. Structures were converged on r²SCAN+rVV10's own forces, to 0.03 eV/Å unless a doubt says otherwise, by our optimiser, in which a learned potential only chooses the next point. Each energy is then a single point with a search for lower electronic states, magnetic ones included. The values in HSE06-D3(BJ), rev-vdW-DF2, RPBE and ωB97M-V are such single points on r²SCAN+rVV10's structures, and not those methods' own minima or saddles. RPBE has no dispersion term, so can put a state that dispersion binds, as it does a large adsorbed molecule, far too high.", "search": "Paths were searched with the potential PET-MAD (PET-MAD-S 1.6, learned from r²SCAN without spin), with D3(BJ) added. From 12 choices of reacting atoms it relaxed 189 poses with the bonds half made, tried to climb from 22 of them to saddles, and drove the bonds from 20 other starts, and found 36 paths, repeats included. The choices were of these sorts: towards a Zn atom bonded to three O, with the Si brought to an O atom bonded to three Zn; towards a Zn atom bonded to one Cl and three O, with the Si brought to an O atom bonded to three Zn. A second learned potential made 142 further searches for saddles. The path that is given began as the second potential's proposal. 10 of the lowest paths were then tried in DFT. The record gives one that runs downhill from the gas if there is one, and otherwise the lowest, preferring those without side reactions. Each saddle has a negative curvature in DFT, and was followed down on both sides. A lower path, or another reaction altogether, may exist.", "zero_point_terms": "They are harmonic, from the vibrations of 13 atoms at and around the reacting bonds, with all the others held. Each is for r²SCAN+rVV10's own states, and needn't suit a method whose value is between others.", "warnings": "The optimiser's points go through the program's interface for dynamics, which can warn of a trajectory's energy whenever the search jumps to an unrelated structure. A real change of electronic state at a given structure shows against its single point, and is then listed as a doubt."}, "known_errors": ["This sort of step hasn't been checked against measurements. Where 17 of our saddles' energies from the gas were set against experiments, mostly for small molecules on silicon and metals, r²SCAN+rVV10 was off by 0.38 eV on average (70% of their mean size), and too low in 16. On the same structures the error was 0.30 eV (55%) in rev-vdW-DF2, 0.28 eV (51%) in RPBE.", "In 97 random steps of this kind, searched with one potential, a second search with twice the tries found a path more than 0.1 eV lower, or one with no barrier, in 16, where barriers averaged 0.9 eV. Three slower ones hadn't ended, and neither search can find a mechanism that wasn't among its routes.", "On our structures, mostly of non-metals, VASP's single points repeated 133 of r²SCAN+rVV10's barriers to 0.008 eV on average (1% of their mean size), and 159 reaction energies to 0.012 eV (1%). A finer k-mesh moved such values by under 0.01 eV on average (under 1%), and by 0.17 eV at most.", "Energies are electronic ones, extrapolated to no smearing, with no zero-point, thermal or entropy terms and no spin–orbit coupling. They hold for this slab and coverage, and the slab's size wasn't varied for this case."], "reacting_bonds": {"site_and_mechanism": "towards a Zn atom bonded to three O, with the Si brought to an O atom bonded to three Zn", "bonds_to_form": ["Cl136–Zn117", "Si129–O122"], "bonds_to_break": ["Si129–Cl136"]}, "outcome": "Two saddles were found on the path.", "values": [{"quantity": "barrier", "definition": "The energy of saddle 1 less that of the surface before the step. It's the path's largest rise from a minimum to a later saddle.", "eV": {"r²SCAN+rVV10": 0.45, "HSE06-D3(BJ)": 0.46, "rev-vdW-DF2": 0.41, "RPBE": 0.39, "ωB97M-V": 0.45}, "agreement": "The slab's 4 methods with dispersion span 0.05 eV, or 11% of r²SCAN+rVV10's value.", "zero_point_term_to_add_eV": {"r²SCAN+rVV10": -0.02}}, {"quantity": "reverse barrier", "definition": "The energy of saddle 1 less that of the path's end. It's the largest such rise on the way back from the path's end.", "eV": {"r²SCAN+rVV10": 1.17, "HSE06-D3(BJ)": 1.19, "rev-vdW-DF2": 1.11, "RPBE": 1.34, "ωB97M-V": 1.16}, "agreement": "The slab's 4 methods with dispersion span 0.08 eV, or 7% of r²SCAN+rVV10's value.", "zero_point_term_to_add_eV": {"r²SCAN+rVV10": -0.01}}, {"quantity": "reaction energy", "definition": "The energy of the path's end less that of the surface before the step. It's negative where the step releases energy. The product is the minimum in which this path ends, and may not be the lowest.", "eV": {"r²SCAN+rVV10": -0.72, "HSE06-D3(BJ)": -0.73, "rev-vdW-DF2": -0.71, "RPBE": -0.94, "ωB97M-V": -0.71}, "agreement": "The slab's 4 methods with dispersion agree on the sign, and span 0.02 eV, or 3% of r²SCAN+rVV10's value. RPBE, without dispersion, has the same sign as r²SCAN+rVV10.", "zero_point_term_to_add_eV": {"r²SCAN+rVV10": -0.01}}], "rate_constants": {"about": "log₁₀ of rates in s⁻¹ over one saddle at one site, by harmonic transition-state theory. Each takes its method's energies, and r²SCAN+rVV10's quantum vibrations of the atoms that the zero-point terms cover, with those under 50 cm⁻¹ raised to that. The spread is that of the methods with dispersion. It isn't the whole error, since tunnelling, other paths, anharmonic motion and the other atoms' entropy are left out. None is given where a barrier is too low for the theory, or from a molecule that the method binds by under 3kT. They haven't been checked against measurements, and aren't rates of growth or etching.", "tables": [{"of": "From the surface before the step over saddle 1.", "rates": [{"celsius": 100, "log10_per_second": {"r²SCAN+rVV10": 6.5, "HSE06-D3(BJ)": 6.4, "rev-vdW-DF2": 7.1, "RPBE": 7.3, "ωB97M-V": 6.6}, "spread_in_decades": 0.7}, {"celsius": 200, "log10_per_second": {"r²SCAN+rVV10": 7.8, "HSE06-D3(BJ)": 7.7, "rev-vdW-DF2": 8.2, "RPBE": 8.4, "ωB97M-V": 7.8}, "spread_in_decades": 0.5}, {"celsius": 300, "log10_per_second": {"r²SCAN+rVV10": 8.6, "HSE06-D3(BJ)": 8.5, "rev-vdW-DF2": 9.0, "RPBE": 9.1, "ωB97M-V": 8.6}, "spread_in_decades": 0.5}, {"celsius": 400, "log10_per_second": {"r²SCAN+rVV10": 9.2, "HSE06-D3(BJ)": 9.1, "rev-vdW-DF2": 9.5, "RPBE": 9.6, "ωB97M-V": 9.2}, "spread_in_decades": 0.4}]}, {"of": "Backwards from the path's end over saddle 1.", "rates": [{"celsius": 100, "log10_per_second": {"r²SCAN+rVV10": -3.8, "HSE06-D3(BJ)": -4.0, "rev-vdW-DF2": -3.0, "RPBE": -6.0, "ωB97M-V": -3.6}, "spread_in_decades": 1.0}, {"celsius": 200, "log10_per_second": {"r²SCAN+rVV10": -0.4, "HSE06-D3(BJ)": -0.7, "rev-vdW-DF2": 0.2, "RPBE": -2.2, "ωB97M-V": -0.3}, "spread_in_decades": 0.9}, {"celsius": 300, "log10_per_second": {"r²SCAN+rVV10": 1.7, "HSE06-D3(BJ)": 1.5, "rev-vdW-DF2": 2.2, "RPBE": 0.3, "ωB97M-V": 1.8}, "spread_in_decades": 0.7}, {"celsius": 400, "log10_per_second": {"r²SCAN+rVV10": 3.2, "HSE06-D3(BJ)": 3.1, "rev-vdW-DF2": 3.7, "RPBE": 2.0, "ωB97M-V": 3.3}, "spread_in_decades": 0.6}]}]}, "notes": ["Where two minima follow each other on the path, the saddle between them wasn't located. They can differ in conformation or in bonding.", "A separate search over sites and conformers found no product of this equation alone that lies more than 0.05 eV below this path's."], "states": {"about": "All of these are r²SCAN+rVV10's, unless a key names another method. An atom's number is its place in the cell, and a bonded neighbour is any atom within about 1.3 times the sum of the covalent radii, which at a saddle can be a mere contact. Energies count from the surface before the step, with any arriving gas far away. An imaginary wavenumber is from DFT's curvature along a direction that the optimiser's model gave, so its size is a lower limit. A slab's gap and edges are those of the whole thin slab at its k-points, surface states and underside included, so they aren't the material's own. The dipole is the whole cell's, and is positive where its positive end is on top.", "in_order": [{"state": "the surface before the step", "is": "a minimum", "energy_eV": 0.0, "lengths_Å": {"Cl136–Zn117": 4.46, "Si129–O122": 3.53, "Si129–Cl136": 2.02}, "bonded_neighbours_Å": {"Zn117": "O125 1.84, O109 1.91, O111 1.92", "O122": "Zn114 1.85, Zn98 1.89, Zn100 1.91", "Si129": "O128 1.59, Cl136 2.02, Cl134 2.02, Cl135 2.10", "Cl136": "Si129 2.02"}, "bader_charges_e": {"Zn117": 1.25, "O122": -1.25, "Si129": 3.1, "Cl136": -0.76}, "gap_eV": {"r²SCAN+rVV10": 1.33, "HSE06-D3(BJ)": 2.62}, "band_edges_from_the_vacuum_eV": {"r²SCAN+rVV10": {"highest_filled": -6.14, "lowest_empty": -4.82}, "HSE06-D3(BJ)": {"highest_filled": -7.04, "lowest_empty": -4.43}}, "dipole_e_Å": -0.18}, {"state": "the path's start", "is": "a minimum", "energy_eV": 0.0, "lengths_Å": {"Cl136–Zn117": 4.45, "Si129–O122": 3.53, "Si129–Cl136": 2.02}}, {"state": "saddle 1", "is": "a saddle", "energy_eV": 0.45, "lengths_Å": {"Cl136–Zn117": 5.19, "Si129–O122": 2.38, "Si129–Cl136": 2.07}, "angles_deg": {"Si129–Cl136–Zn117": 91, "Cl136–Si129–O122": 175}, "imaginary_wavenumber_per_cm": 131, "bonded_neighbours_Å": {"Zn117": "O125 1.85, O109 1.91, O111 1.92", "O122": "Zn114 1.91, Zn98 1.93, Zn100 1.97", "Si129": "O128 1.61, Cl136 2.07, Cl134 2.10, Cl135 2.13", "Cl136": "Si129 2.07"}, "bader_charges_e": {"Zn117": 1.25, "O122": -1.29, "Si129": 3.06, "Cl136": -0.76}, "gap_eV": {"r²SCAN+rVV10": 1.33, "HSE06-D3(BJ)": 2.62}, "dipole_e_Å": -0.33, "other_bonds_since_the_reactants": "Zn113–Cl135 and Zn114–Cl134 formed, and Zn119–Cl135 parted"}, {"state": "intermediate 1", "is": "a minimum", "energy_eV": 0.14, "lengths_Å": {"Cl136–Zn117": 5.61, "Si129–O122": 1.77, "Si129–Cl136": 2.12}, "other_bonds_since_the_reactants": "Zn113–Cl135 and Zn114–Cl134 formed, and Zn119–Cl135 parted"}, {"state": "intermediate 2", "is": "a minimum", "energy_eV": 0.12, "lengths_Å": {"Cl136–Zn117": 4.3, "Si129–O122": 1.73, "Si129–Cl136": 2.34}, "other_bonds_since_the_reactants": "Zn113–Cl135 and Zn119–Cl136 formed, and Zn119–Cl135 parted"}, {"state": "saddle 2", "is": "a saddle", "energy_eV": 0.14, "lengths_Å": {"Cl136–Zn117": 4.11, "Si129–O122": 1.71, "Si129–Cl136": 2.61}, "angles_deg": {"Si129–Cl136–Zn117": 117, "Cl136–Si129–O122": 152}, "imaginary_wavenumber_per_cm": 83, "bonded_neighbours_Å": {"Zn117": "O125 1.85, O111 1.91, O109 1.92", "O122": "Si129 1.71, Zn114 1.97, Zn100 2.12, Zn98 2.16", "Si129": "O128 1.64, O122 1.71, Cl134 2.04, Cl135 2.21, Cl136 2.61, Zn98 2.54", "Cl136": "Zn119 2.29, Si129 2.61"}, "bader_charges_e": {"Zn117": 1.25, "O122": -1.48, "Si129": 3.06, "Cl136": -0.63}, "gap_eV": {"r²SCAN+rVV10": 1.33, "HSE06-D3(BJ)": 2.61}, "dipole_e_Å": -0.45, "other_bonds_since_the_reactants": "Zn113–Cl135 and Zn119–Cl136 formed, and Zn119–Cl135 parted"}, {"state": "the path's end", "is": "a minimum", "energy_eV": -0.72, "lengths_Å": {"Cl136–Zn117": 2.36, "Si129–O122": 1.63, "Si129–Cl136": 4.66}, "bonded_neighbours_Å": {"Zn117": "O125 1.87, O109 2.01, O111 2.06, Cl136 2.36", "O122": "Si129 1.63, Zn114 2.01, Zn100 2.01", "Si129": "O128 1.58, O122 1.63, Cl134 2.06, Cl135 2.09", "Cl136": "Zn119 2.33, Zn117 2.36"}, "bader_charges_e": {"Zn117": 1.27, "O122": -1.52, "Si129": 3.17, "Cl136": -0.6}, "gap_eV": {"r²SCAN+rVV10": 1.33, "HSE06-D3(BJ)": 2.55}, "dipole_e_Å": -0.41, "other_bonds_since_the_reactants": "Zn113–Cl135 and Zn119–Cl136 formed, and Zn98–O122, Zn104–O128 and Zn119–Cl135 parted"}]}, "structures": {"about": "Positions in Å of the reacting groups and the atoms that hold them, with the vacuum along +z. The slab is periodic in its plane, so two bonded atoms may be printed a cell apart. The minima and saddles are r²SCAN+rVV10's.", "the path's start": "Zn98 12.96 0.05 14.37; Zn100 16.16 -0.03 14.49; O109 6.46 1.91 14.35; O111 9.77 1.96 14.40; Zn114 14.44 -2.41 15.04; Zn117 8.08 2.68 14.99; Zn119 11.33 2.87 15.13; O122 14.50 -0.57 15.28; O125 8.05 4.51 15.26; O128 11.35 -0.37 15.53; Si129 11.50 -0.05 17.08; Cl134 12.87 -1.21 18.01; Cl135 12.20 1.92 17.34; Cl136 9.74 -0.09 18.05", "saddle 1": "Zn98 12.98 0.16 14.07; Zn100 16.10 -0.01 14.56; O109 6.44 1.90 14.36; O111 9.75 1.91 14.40; Zn114 14.41 -2.42 15.13; Zn117 8.08 2.66 14.99; Zn119 11.29 2.91 14.95; O122 14.33 -0.51 15.27; O125 8.06 4.48 15.25; O128 11.64 -0.37 15.46; Si129 12.53 -0.28 16.80; Cl134 13.49 -1.99 17.56; Cl135 13.60 1.51 17.26; Cl136 11.08 -0.04 18.26", "saddle 2": "Zn98 12.84 0.30 13.89; Zn100 16.14 0.03 14.52; O109 6.44 1.88 14.35; O111 9.80 1.92 14.40; Zn114 14.38 -2.51 15.00; Zn117 8.11 2.59 14.98; Zn119 11.28 2.80 15.45; O122 14.25 -0.57 15.27; O125 8.05 4.42 15.26; O128 11.75 -0.43 15.39; Si129 13.02 -0.15 16.39; Cl134 13.20 -1.56 17.85; Cl135 14.34 1.42 17.21; Cl136 11.29 1.54 17.36", "the path's end": "Zn98 12.59 0.22 14.16; Zn100 16.22 0.00 14.44; O109 6.57 1.89 14.47; O111 9.81 1.91 14.22; Zn114 14.50 -2.69 15.04; Zn117 8.24 2.59 15.37; Zn119 11.16 2.83 15.39; O122 14.53 -0.70 15.27; O125 8.06 4.44 15.19; O128 12.02 -0.38 15.90; Si129 13.49 -0.46 16.50; Cl134 13.86 -2.04 17.77; Cl135 14.09 1.31 17.44; Cl136 9.75 2.24 17.15"}, "run_times": ["search for the lowest product with the learned potential PET-MAD and D3(BJ), 2 runs (136 atoms): 454 to 475 s each on 16 vCPUs (AMD EPYC).", "first guesses at the step's saddles with the learned potential PET-MAD and D3(BJ), 2 runs (136 atoms): 483 to 512 s each on 16 vCPUs (AMD EPYC).", "relaxations with a learned potential, and not DFT, 2 runs (136 atoms): 42 to 59 s each on one shared H100.", "checks of the proposed structures with the learned potential PET-MAD and D3(BJ), 3 runs (136 atoms): 20 to 92 s each on 8 vCPUs (AMD EPYC, Intel Xeon).", "r²SCAN+rVV10 relaxation in our DFT code, with the learned potential PET-MAD choosing the steps, 9 runs (128 to 136 atoms): 35 to 300 s each on 16 vCPUs (AMD EPYC, Intel Xeon).", "r²SCAN+rVV10 single point in our DFT code, with a search for lower electronic states, 15 runs (128 to 136 atoms): 58 to 277 s each on 16 vCPUs (AMD EPYC, Intel Xeon, Intel Xeon 6975P-C).", "r²SCAN+rVV10 relaxation of a molecule in our DFT code, with the learned potential PET-MAD choosing the steps (8 atoms): 18 s on 8 vCPUs (AMD EPYC).", "r²SCAN+rVV10 single point of a molecule in our DFT code, with a search for lower electronic states (8 atoms): 25 s on 8 vCPUs (AMD EPYC).", "search for the step's paths with the learned potential PET-MAD and D3(BJ) (136 atoms): 5,127 s on 16 vCPUs (AMD EPYC).", "searches for saddles and their ends with a learned potential, and not DFT, 3 runs (136 atoms): 16 to 163 s each on one shared H100.", "turning groups about their bonds, with no energies: 3 s on 4 vCPUs (AMD EPYC).", "r²SCAN+rVV10 search for saddles and their ends in our DFT code, with the learned potential PET-MAD choosing the steps (136 atoms): 6,878 s on 16 vCPUs (Intel Xeon).", "rev-vdW-DF2 single point in our DFT code, with a search for lower electronic states (136 atoms): 48 s on 16 vCPUs (AMD EPYC).", "RPBE single point in our DFT code, with a search for lower electronic states (136 atoms): 63 s on 16 vCPUs (AMD EPYC 9755).", "HSE06-D3(BJ) single point in our DFT code, with a search for lower electronic states (136 atoms): 22 s on one H100.", "ωB97M-V single point in our DFT code, with a search for lower electronic states (136 atoms): 29 s on one H100.", "rev-vdW-DF2 single points on 3 structures in our DFT code, with a search for lower electronic states (136 atoms): 228 s on 16 vCPUs (Intel Xeon).", "RPBE single points on 3 structures in our DFT code, with a search for lower electronic states (136 atoms): 188 s on 16 vCPUs (Intel Xeon 6975P-C).", "HSE06-D3(BJ) single points on 3 structures in our DFT code, with a search for lower electronic states (136 atoms): 51 s on one H100.", "ωB97M-V single points on 3 structures in our DFT code, with a search for lower electronic states (136 atoms): 98 s on one H100.", "r²SCAN+rVV10 force constants by finite differences in our DFT code, 4 runs (136 atoms): 585 to 1,940 s each on 16 vCPUs (AMD EPYC, Intel Xeon, Intel Xeon 6975P-C)."]}